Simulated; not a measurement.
{"material": "amorphous SiO₂/largely crystalline HfO₂ with an oxide layer of 75% Lu and 25% V", "family": "dipole layers between amorphous silica and largely crystalline hafnia", "design": {"dopant": "Lu", "codopant": "V", "share": 25}, "added_cations_1e14_per_cm2": {"Lu": 5.44, "V": 1.81}, "method": "Learned potentials made this structure. NEP89 quenched the two films, and PET-MAD relaxed them, and then, with every mass set to 25 u, melted the middle of the stack at 5000 K, held it at 3200 K for 4.5 ps, cooled it to 1400 K in 9 ps and then to 100 K, and relaxed it. r²SCAN at 500 eV (PAW, Γ point, dipole correction) then relaxed it for up to 12 steps, towards 0.12 eV/Å. Atoms tagged 0 stayed where the potentials put them, and those tagged 2 moved as one body. The undoped stacks' and crystalline oxides' values were calculated beforehand in the DFT code, with the same PAW files. A threshold shift is the vacuum step of a blank, which is the same stack with a layer of HfO₂, less this stack's.", "check_against_measurements": "This method missed its check: for six elements, differences between mean shifts were 0.32 V off, where 0.25 was allowed and predicting no change gives 0.44. That supports a large change's direction, and not its size. The other quantities are unchecked. No measured shift was compared for Lu. No measured shift was compared for V.", "limits": "There is no silicon channel, gate metal or fixed charge, and the layer was put at the interface by hand. The potentials have no explicit long-range electrostatics. PET-MAD's energies favour large dipoles more than r²SCAN's do, so it probably exaggerates differences between layers. The slab's free faces can set its gap. The melt's height is fixed by an assumed volume for each oxide, which the added thickness mostly repeats.", "note": "This is one small glass. Its step scatters from glass to glass by 0.6 to 1.2 V, depending on the layer, so only the mean of many is a prediction. A state's shares are as the DFT code divides it among the atoms, and another division would give other shares.", "zero_of_the_shifts": "The blank only adds HfO₂ to HfO₂, which should shift nothing, yet its vacuum step lies 0.26 ± 0.05 V from that of the stack with no layer, for an unknown cause. So the zero of these shifts is unsure by about that much, and those from the blank were mostly more negative than the measured ones. This layer's mean shift is negative from the blank and positive from the stack with no layer, so the calculation doesn't show which way it moves a threshold.", "threshold_shift_of_all_cells_V": {"mean": -0.107, "standard_error": 0.081, "cells": 127, "mean_from_the_stack_with_no_layer": 0.166}, "r2SCAN": {"vacuum_step_hafnia_less_silica_eV": -1.111, "slab_gap_eV": 1.593, "highest_filled_state_shares": {"Si": 0.0, "O": 0.9, "Hf": 0.04, "Lu": 0.05, "V": 0.01}, "lowest_empty_state_shares": {"Si": 0.0, "O": 0.22, "Hf": 0.03, "Lu": 0.0, "V": 0.74}, "threshold_shift_V": -0.684, "largest_force_left_eV_per_angstrom": 0.897, "dopants": {"Lu": {"effective_coordination_number": 4.76, "oxygen_bond_angstrom": 2.172, "share_of_its_oxygens_on_Si": 0.36, "share_of_its_oxygens_on_Hf": 0.56}, "V": {"effective_coordination_number": 4.25, "oxygen_bond_angstrom": 1.783, "share_of_its_oxygens_on_Si": 0.0, "share_of_its_oxygens_on_Hf": 0.7}}, "Si_O_Si_bridges": 44, "oxygens_on_one_Si": 8, "O_O_bonds": 0}, "structure_from_the_learned_potentials": {"cell_angstrom": [10.5, 10.5, 29.0], "elements": "Si O O Si O O Si O O O O O O O O O O O Si Si O Si O O O O Si Si O O Si O O Si Si O Si O Si Si O O O O Si Si O O O O O O O Si Si O O O Si Si Si O O Si O O O Si O O O Si O O O O Hf O O O O Hf O O O O Hf O O O O O O Hf O Hf O O Hf O O O O Hf Hf Hf Hf Hf O Hf Hf Hf Hf O Hf Hf Hf O Hf O O O O Hf O Hf O O O O O O O O O O Hf O O Hf O Hf O O O O Lu O Lu O O O O Lu V O Lu O Lu O V O Lu O O O", "tags": "0010011010001101100100001001101110110010011110000110110111001001011101011112112111121122221212222122122211212111212211221112211122121222112221121111111111111111111111", "positions_angstrom": [[9.808, 4.388, 5.884], [6.827, 3.411, 7.678], [8.788, 8.882, 12.409], [0.954, 9.727, 6.331], [6.502, 7.398, 5.335], [5.078, 7.058, 9.665], [2.899, 4.401, 8.895], [2.878, 5.903, 8.24], [7.924, 7.253, 9.706], [0.759, 0.532, 5.346], [5.803, 4.938, 5.887], [9.678, 7.114, 7.339], [2.988, 4.624, 10.531], [1.361, 2.184, 13.841], [9.866, 4.404, 7.499], [2.817, 8.22, 8.998], [7.704, 1.674, 11.448], [4.779, 7.23, 7.172], [6.358, 0.833, 6.319], [6.09, 1.919, 11.274], [8.28, 4.0, 5.49], [10.03, 7.358, 5.776], [0.396, 3.266, 5.391], [7.738, 0.859, 7.218], [6.27, 4.855, 9.85], [0.888, 8.255, 5.65], [6.811, 3.658, 6.081], [10.388, 8.947, 12.286], [2.396, 1.388, 11.553], [4.859, 0.7, 7.035], [10.493, 4.093, 8.974], [2.303, 6.894, 11.206], [5.586, 3.145, 12.165], [3.263, 0.778, 7.47], [5.846, 3.579, 8.911], [0.402, 5.345, 9.99], [3.914, 7.117, 8.515], [10.159, 9.804, 7.353], [3.482, 0.497, 10.758], [6.037, 6.415, 6.53], [4.265, 3.652, 8.496], [10.43, 7.921, 15.861], [6.026, 2.222, 9.682], [1.531, 3.579, 8.64], [1.579, 5.431, 11.149], [0.844, 1.93, 6.196], [7.196, 6.24, 7.689], [6.655, 10.052, 5.338], [10.175, 5.834, 5.209], [10.311, 1.776, 11.638], [0.43, 7.678, 13.172], [2.39, 1.992, 6.759], [0.588, 8.755, 10.755], [1.076, 1.293, 12.561], [7.415, 8.677, 5.732], [8.109, 5.081, 18.541], [9.385, 3.192, 9.746], [3.304, 0.793, 9.122], [9.21, 0.554, 7.865], [8.287, 7.394, 8.107], [9.102, 1.805, 10.607], [6.299, 2.237, 5.474], [8.869, 8.301, 5.088], [2.155, 8.357, 10.508], [10.222, 1.77, 7.396], [6.405, 6.482, 11.769], [5.002, 0.699, 11.338], [6.528, 6.464, 10.151], [7.6, 8.695, 7.375], [9.095, 0.604, 9.474], [2.43, 9.941, 6.999], [10.317, 7.002, 14.508], [6.235, 2.757, 20.184], [4.246, 0.483, 18.158], [6.392, 7.943, 20.018], [6.272, 8.996, 23.901], [6.234, 4.114, 18.567], [2.8, 8.021, 20.15], [2.774, 8.999, 23.903], [9.902, 5.466, 20.203], [9.755, 8.011, 19.834], [9.975, 9.526, 18.544], [6.012, 9.703, 16.441], [4.519, 6.593, 21.898], [4.419, 3.247, 15.341], [4.626, 5.585, 18.263], [4.517, 2.596, 23.474], [9.77, 6.557, 23.859], [1.021, 9.318, 22.089], [2.77, 3.744, 23.912], [0.974, 5.682, 18.236], [6.268, 1.303, 23.845], [9.523, 2.773, 19.433], [2.771, 10.433, 22.369], [1.013, 1.348, 21.889], [6.273, 10.434, 22.372], [4.516, 1.343, 21.889], [1.043, 3.224, 18.249], [9.772, 10.438, 22.375], [9.772, 9.001, 23.907], [2.758, 5.484, 20.177], [4.522, 9.316, 22.083], [8.021, 1.347, 21.893], [4.522, 7.85, 23.479], [0.934, 1.732, 19.736], [7.821, 1.508, 19.577], [1.018, 2.596, 23.479], [2.812, 4.309, 18.487], [6.265, 3.744, 23.902], [1.053, 6.91, 19.852], [8.042, 6.685, 19.775], [4.751, 5.201, 15.667], [8.023, 7.85, 23.48], [7.793, 7.692, 17.907], [6.269, 5.184, 22.378], [2.769, 5.185, 22.385], [4.595, 6.91, 19.817], [3.888, 5.297, 13.819], [1.021, 7.852, 23.484], [9.769, 1.305, 23.85], [6.225, 6.605, 15.103], [2.732, 2.748, 19.982], [4.521, 8.385, 18.371], [9.771, 5.187, 22.386], [8.024, 6.596, 21.897], [2.861, 9.53, 18.714], [9.831, 0.253, 20.19], [6.231, 0.145, 20.057], [8.021, 4.07, 22.092], [8.025, 9.318, 22.087], [4.432, 3.049, 18.17], [2.771, 6.557, 23.855], [8.198, 10.379, 18.235], [2.767, 1.302, 23.84], [1.02, 4.071, 22.097], [6.274, 6.554, 23.85], [6.428, 9.237, 18.392], [1.258, 8.296, 18.185], [4.516, 4.067, 22.087], [8.019, 2.598, 23.479], [9.768, 3.747, 23.912], [4.486, 1.666, 19.8], [2.778, 0.242, 20.29], [1.017, 6.598, 21.901], [5.532, 8.987, 13.823], [3.137, 9.457, 11.146], [1.772, 6.95, 16.451], [0.658, 10.25, 12.896], [4.729, 4.97, 12.003], [9.625, 4.401, 16.847], [6.923, 2.179, 17.883], [6.462, 4.515, 16.582], [2.824, 5.0, 16.494], [7.887, 6.083, 16.327], [10.054, 4.339, 18.41], [3.604, 7.901, 15.775], [5.115, 1.637, 16.446], [1.294, 4.717, 12.496], [7.208, 7.737, 13.339], [8.755, 6.577, 14.367], [4.733, 9.182, 15.289], [6.255, 5.462, 20.251], [2.064, 4.077, 14.356], [3.932, 0.142, 15.272], [1.068, 0.314, 18.293], [0.808, 5.771, 14.929]]}, "structure_after_r2SCAN": {"cell_angstrom": [10.5, 10.5, 29.0], "elements": "Si O O Si O O Si O O O O O O O O O O O Si Si O Si O O O O Si Si O O Si O O Si Si O Si O Si Si O O O O Si Si O O O O O O O Si Si O O O Si Si Si O O Si O O O Si O O O Si O O O O Hf O O O O Hf O O O O Hf O O O O O O Hf O Hf O O Hf O O O O Hf Hf Hf Hf Hf O Hf Hf Hf Hf O Hf Hf Hf O Hf O O O O Hf O Hf O O O O O O O O O O Hf O O Hf O Hf O O O O Lu O Lu O O O O Lu V O Lu O Lu O V O Lu O O O", "tags": "0010011010001101100100001001101110110010011110000110110111001001011101011112112111121122221212222122122211212111212211221112211122121222112221121111111111111111111111", "positions_angstrom": [[9.808, 4.388, 5.884], [6.827, 3.411, 7.678], [8.923, 8.687, 12.474], [0.954, 9.727, 6.331], [6.502, 7.398, 5.335], [5.076, 7.009, 9.682], [2.896, 4.397, 8.889], [2.878, 5.903, 8.24], [7.952, 7.25, 9.697], [0.759, 0.532, 5.346], [5.803, 4.938, 5.887], [9.678, 7.114, 7.339], [2.969, 4.578, 10.538], [1.373, 2.159, 13.822], [9.866, 4.404, 7.499], [2.844, 8.225, 9.022], [7.731, 1.685, 11.442], [4.779, 7.23, 7.172], [6.358, 0.833, 6.319], [6.118, 1.931, 11.237], [8.28, 4.0, 5.49], [10.03, 7.358, 5.776], [0.396, 3.266, 5.391], [7.738, 0.859, 7.218], [6.296, 4.84, 9.806], [0.888, 8.255, 5.65], [6.811, 3.658, 6.081], [10.492, 8.931, 12.335], [2.41, 1.397, 11.515], [4.859, 0.7, 7.035], [10.494, 4.1, 8.965], [2.384, 6.851, 11.21], [5.612, 3.222, 12.014], [3.263, 0.778, 7.47], [5.846, 3.561, 8.905], [0.412, 5.35, 9.984], [3.914, 7.117, 8.515], [10.159, 9.804, 7.353], [3.51, 0.496, 10.751], [6.037, 6.415, 6.53], [4.265, 3.652, 8.496], [11.055, 8.084, 16.076], [6.058, 2.186, 9.636], [1.528, 3.58, 8.624], [1.594, 5.416, 11.14], [0.844, 1.93, 6.196], [7.196, 6.24, 7.689], [6.655, 10.052, 5.338], [10.175, 5.834, 5.209], [10.341, 1.893, 11.605], [0.711, 7.875, 13.345], [2.39, 1.992, 6.759], [0.674, 8.698, 10.811], [1.087, 1.33, 12.502], [7.415, 8.677, 5.732], [8.783, 4.471, 18.34], [9.363, 3.214, 9.717], [3.318, 0.778, 9.117], [9.21, 0.554, 7.865], [8.287, 7.394, 8.107], [9.117, 1.828, 10.587], [6.299, 2.237, 5.474], [8.869, 8.301, 5.088], [2.238, 8.338, 10.552], [10.222, 1.77, 7.396], [6.537, 6.412, 11.737], [5.019, 0.728, 11.333], [6.563, 6.436, 10.127], [7.6, 8.695, 7.375], [9.118, 0.612, 9.476], [2.43, 9.941, 6.999], [10.7, 7.195, 14.708], [6.929, 2.116, 19.985], [5.168, -0.217, 17.949], [7.083, 7.375, 19.844], [6.978, 8.394, 23.686], [6.944, 3.482, 18.447], [3.557, 7.42, 19.936], [3.479, 8.397, 23.688], [10.582, 4.859, 19.992], [10.39, 7.412, 19.433], [10.71, 8.863, 18.005], [6.692, 9.05, 16.119], [5.224, 5.992, 21.684], [5.227, 2.605, 15.001], [5.243, 4.915, 18.061], [5.222, 1.994, 23.26], [10.476, 5.956, 23.645], [1.726, 8.716, 21.875], [3.476, 3.142, 23.698], [1.665, 5.114, 18.079], [6.974, 0.701, 23.631], [10.203, 2.218, 19.234], [3.476, 9.831, 22.155], [1.718, 0.746, 21.675], [6.978, 9.832, 22.158], [5.222, 0.741, 21.675], [1.706, 2.635, 18.084], [10.477, 9.836, 22.161], [10.478, 8.399, 23.693], [3.433, 4.875, 20.0], [5.227, 8.714, 21.869], [8.726, 0.745, 21.679], [5.228, 7.248, 23.265], [1.621, 1.049, 19.497], [8.608, 0.818, 19.395], [1.724, 1.994, 23.265], [3.491, 3.677, 18.348], [6.971, 3.142, 23.688], [1.729, 6.35, 19.692], [8.715, 6.144, 19.546], [5.281, 4.413, 15.5], [8.729, 7.248, 23.266], [8.277, 6.999, 17.655], [6.974, 4.582, 22.164], [3.475, 4.583, 22.171], [5.297, 6.296, 19.608], [3.982, 4.936, 13.842], [1.727, 7.25, 23.27], [10.474, 0.703, 23.636], [6.673, 5.786, 14.793], [3.44, 2.141, 19.758], [5.26, 7.689, 18.131], [10.476, 4.586, 22.172], [8.729, 5.994, 21.683], [3.638, 8.893, 18.423], [10.511, -0.285, 19.92], [6.969, -0.468, 19.893], [8.727, 3.468, 21.878], [8.73, 8.717, 21.873], [5.135, 2.391, 17.94], [3.476, 5.955, 23.641], [8.873, 9.716, 18.012], [3.472, 0.7, 23.626], [1.725, 3.469, 21.883], [6.979, 5.952, 23.636], [7.061, 8.678, 18.195], [1.998, 7.681, 18.118], [5.222, 3.465, 21.873], [8.724, 1.996, 23.265], [10.474, 3.145, 23.697], [5.196, 1.022, 19.594], [3.494, -0.349, 20.026], [1.722, 5.997, 21.687], [5.521, 8.25, 13.727], [3.197, 9.458, 11.179], [2.44, 6.461, 16.416], [0.61, 10.327, 12.836], [4.772, 5.048, 11.986], [10.376, 3.935, 16.64], [7.767, 1.606, 17.719], [7.042, 3.792, 16.448], [3.334, 4.425, 16.307], [8.368, 5.429, 16.174], [10.726, 3.758, 18.246], [3.778, 8.183, 16.169], [6.102, 1.234, 16.295], [1.235, 4.761, 12.504], [7.446, 7.405, 13.435], [9.155, 6.754, 14.659], [5.158, 8.926, 15.238], [6.936, 4.863, 20.045], [2.083, 4.022, 14.298], [4.769, 0.019, 15.016], [1.793, -0.303, 18.007], [1.079, 5.85, 14.983]]}, "run_times": ["melt and quench of 2 cells with the learned potential PET-MAD, 64 runs (166 atoms): 2,154 to 5,784 s each on 4 vCPUs (AMD EPYC, Intel Xeon).", "r²SCAN relaxation, 128 runs (166 atoms): 105 to 1,331 s each on 16 vCPUs (AMD EPYC, Intel Xeon).", "HSE06 single point, 4 runs (166 atoms): 448 to 877 s each on 16 vCPUs (AMD EPYC, Intel Xeon)."]}